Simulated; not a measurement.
{"material": "amorphous Al₆₅Hf₃₀Ta₅ oxide", "family": "amorphous high-κ oxides", "design": {"base": "Al", "second": "Ta", "second_percent": 5, "third": "Hf", "third_percent": 30, "fourth": null, "fourth_percent": 0, "nitrogen": 0}, "nominal_atomic_percent": {"Al": 24.07, "Hf": 11.11, "O": 62.96, "Ta": 1.85}, "method": "One cell of this glass, which learned potentials quenched from the melt and DFT then relaxed. One cell's values scatter about the glass's. Springs kept the hot anions from pairing. So fast a quench leaves more disorder than a real glass has, and the composition may really crystallise or unmix. VASP then calculated the cells in r²SCAN+rVV10 at one k-point, without spin. A cell counts as relaxed if no force is over 0.15 eV/Å. A learned potential proposes how the ions follow a strain or a field, and directions in which it slides are pinned. That can leave one cell's modulus a fifth too high. The moduli are Voigt's averages, an upper bound. Neighbours are counted within 1.32 times the cation's usual distance to its three nearest anions, and their means are over the cations. The mean bond length averages each kind of bond's median. The formation energy is from the elements' crystals and molecules, whose runs had their own cutoff and k-meshes, with no correction. The electrons' responses are plain r²SCAN's. The spectrum is of independent electrons on a finer mesh, with the empty bands raised by HSE06's shift. Tauc's line is fitted where α is 30,000 to 200,000 per cm, and no gap is given where it ends well below the cells' lowest transitions. The index is at 633 nm, from ε∞ in a finite field, with that spectrum's dispersion.", "check_against_measurements": {"summary": "Against measurements on dense films and bulk glasses of oxides and oxynitrides, this method's mean error, and its root-mean-square error in a change, were: density 1% low and 5% (45 cases); Young's modulus 18% low and 21% (29 cases); index 1% high and 3% (34 cases); dielectric constant κ 3% low and 37% (76 cases); Tauc gap 13% low and 23% (31 cases, and 1 with no value). Over amorphous materials of all sorts, they were 1% high and 2% for 50 bond lengths, and 1% high and 13% for 53 coordination numbers. No formation energy or thermal conductivity was compared.", "properties": {"density": {"bar": "met", "least_change_taken_as_resolved": "12%"}, "Young's modulus": {"bar": "missed, with an error in a change of 21% (23% among films), against a bar of 11% and 64% for predicting no change", "least_change_taken_as_resolved": "26%"}, "refractive index": {"bar": "missed, with an error in a change of 4.1% among films, against a bar of 3.5% and 19% for predicting no change", "least_change_taken_as_resolved": "7%"}, "dielectric constant κ": {"bar": "missed, with an error in a change of 37% (45% among films), against a bar of 15% and 90% for predicting no change", "least_change_taken_as_resolved": "57%"}, "Tauc gap": {"bar": "missed, with an error in a change of 23%, against a bar of 9% and 39% for predicting no change", "least_change_taken_as_resolved": "26%"}, "mean bond length": {"bar": "missed, with an error in a change of 2.7% among films, against a bar of 2% and 22% for predicting no change", "least_change_taken_as_resolved": "4%"}, "mean coordination number": {"bar": "missed, with an error in a change of 13% (15% among films), against a bar of 10% and 69% for predicting no change", "least_change_taken_as_resolved": "17%"}}}, "atoms_in_the_cell": {"Al": 24, "Hf": 11, "O": 63, "Ta": 2}, "density_g_per_cm3": 5.836, "youngs_modulus_gpa": 158.794, "mean_coordination": 5.405, "mean_bond_length_angstrom": 1.937, "formation_energy_ev_per_atom": -3.375, "static_dielectric_constant": 11.839, "refractive_index": 1.857, "tauc_gap_ev": 5.292, "bulk_modulus_gpa": 130.997, "shear_modulus_gpa": 61.17, "electronic_dielectric_constant": 3.37, "hse06_gap_between_levels_at_gamma_ev": 5.426, "failures": [], "structure_from_the_learned_potential": {"cubic_cell_side_angstrom": 10.433, "positions_angstrom": {"Al": [[6.947, 7.9, 2.902], [8.692, 7.153, 8.261], [9.712, 1.595, 2.997], [2.016, 8.506, 0.658], [2.553, 2.11, 3.61], [3.612, 6.926, 5.479], [5.968, 2.785, 7.3], [5.0, 5.11, 3.134], [9.916, 5.408, 6.475], [3.238, 9.981, 5.473], [2.334, 10.165, 8.615], [7.705, 4.008, 1.782], [4.257, 8.388, 2.843], [4.338, 3.542, 5.279], [0.299, 0.52, 5.173], [4.254, 6.535, 0.447], [4.91, 9.693, 0.47], [9.378, 6.357, 3.309], [9.503, 9.243, 2.105], [6.653, 5.578, 9.278], [9.457, 5.243, 0.237], [1.464, 8.277, 3.864], [3.105, 1.471, 0.243], [10.347, 9.235, 9.46]], "Hf": [[7.211, 10.413, 8.379], [1.645, 4.85, 4.533], [5.174, 1.42, 2.695], [1.759, 6.276, 8.572], [4.962, 7.891, 7.929], [2.256, 4.317, 0.795], [7.148, 7.535, 5.735], [7.77, 0.204, 5.131], [7.755, 3.393, 4.667], [2.2, 2.959, 7.522], [9.451, 2.06, 7.139]], "O": [[2.523, 3.141, 5.177], [3.176, 6.942, 7.271], [4.189, 2.935, 6.984], [4.725, 8.048, 1.031], [2.491, 4.457, 8.973], [1.224, 4.803, 6.607], [7.295, 1.555, 6.757], [2.829, 1.467, 8.825], [6.652, 2.431, 1.473], [6.922, 9.017, 4.31], [6.705, 4.5, 3.237], [7.962, 8.569, 1.699], [10.081, 5.288, 4.549], [5.728, 9.33, 9.313], [3.026, 9.89, 10.407], [4.968, 1.028, 0.492], [8.667, 1.296, 8.978], [0.247, 8.832, 0.735], [0.726, 5.422, 0.199], [0.96, 1.547, 6.55], [6.482, 4.661, 0.469], [5.944, 1.592, 8.752], [4.467, 3.24, 3.485], [8.803, 3.088, 2.885], [5.281, 7.06, 6.091], [3.908, 5.293, 4.705], [2.628, 6.977, 10.359], [8.901, 6.927, 6.422], [3.997, 3.212, 0.129], [0.205, 2.962, 8.53], [7.84, 6.77, 3.993], [6.735, 1.605, 4.098], [2.481, 8.435, 2.389], [8.764, 8.86, 8.839], [9.211, 1.917, 4.995], [8.83, 3.964, 6.499], [8.319, 6.071, 9.646], [1.452, 2.458, 0.437], [1.49, 9.629, 5.026], [8.873, 5.528, 1.857], [10.278, 6.243, 8.143], [1.387, 8.528, 8.772], [9.676, 0.862, 1.317], [3.756, 0.927, 4.507], [3.501, 9.659, 7.245], [5.403, 6.978, 3.13], [3.809, 8.533, 4.609], [9.018, 3.493, 0.285], [3.165, 1.497, 2.058], [0.902, 1.472, 3.7], [6.084, 3.743, 5.747], [9.304, 10.324, 3.619], [6.359, 3.968, 8.578], [1.939, 6.833, 4.73], [6.892, 6.989, 7.912], [3.919, 5.34, 1.667], [5.036, 6.383, 9.347], [5.195, 9.849, 2.4], [6.761, 9.366, 6.742], [0.606, 0.386, 9.291], [9.388, 10.388, 6.387], [1.774, 3.975, 2.743], [10.313, 7.875, 3.16]], "Ta": [[10.125, 1.965, 10.196], [5.785, 2.853, 10.241]]}}, "structure_relaxed_by_dft": {"cubic_cell_side_angstrom": 10.424, "positions_angstrom": {"Al": [[6.935, 7.904, 2.892], [8.681, 7.141, 8.248], [9.707, 1.591, 3.012], [2.022, 8.501, 0.669], [2.546, 2.128, 3.596], [3.613, 6.92, 5.474], [5.971, 2.775, 7.298], [4.994, 5.105, 3.129], [9.912, 5.408, 6.465], [3.237, 9.98, 5.47], [2.328, 10.161, 8.603], [7.701, 4.0, 1.774], [4.249, 8.386, 2.849], [4.336, 3.531, 5.279], [0.291, 0.514, 5.18], [4.256, 6.53, 0.44], [4.909, 9.683, 0.467], [9.368, 6.355, 3.301], [9.5, 9.258, 2.089], [6.645, 5.579, 9.264], [9.454, 5.243, 0.232], [1.451, 8.271, 3.87], [3.104, 1.468, 0.245], [10.337, 9.224, 9.438]], "Hf": [[7.211, 10.396, 8.371], [1.65, 4.841, 4.535], [5.176, 1.42, 2.695], [1.755, 6.288, 8.562], [4.961, 7.893, 7.91], [2.255, 4.307, 0.793], [7.146, 7.526, 5.727], [7.755, 0.199, 5.124], [7.758, 3.396, 4.656], [2.198, 2.961, 7.517], [9.438, 2.06, 7.138]], "O": [[2.528, 3.132, 5.185], [3.174, 6.94, 7.261], [4.191, 2.937, 6.992], [4.699, 8.046, 1.037], [2.477, 4.457, 8.972], [1.221, 4.794, 6.598], [7.296, 1.554, 6.756], [2.824, 1.468, 8.822], [6.654, 2.433, 1.465], [6.912, 9.008, 4.305], [6.701, 4.497, 3.229], [7.952, 8.582, 1.693], [10.073, 5.286, 4.54], [5.732, 9.311, 9.309], [3.022, 9.881, 10.396], [4.973, 1.029, 0.493], [8.654, 1.292, 8.987], [0.255, 8.823, 0.722], [0.731, 5.437, 0.214], [0.953, 1.552, 6.551], [6.47, 4.662, 0.466], [5.931, 1.582, 8.737], [4.466, 3.237, 3.479], [8.799, 3.08, 2.877], [5.278, 7.046, 6.085], [3.902, 5.282, 4.706], [2.637, 6.991, 10.334], [8.912, 6.934, 6.407], [3.98, 3.208, 0.132], [0.201, 2.958, 8.535], [7.832, 6.769, 3.983], [6.732, 1.596, 4.092], [2.473, 8.432, 2.401], [8.752, 8.853, 8.821], [9.203, 1.914, 4.99], [8.825, 3.966, 6.492], [8.308, 6.072, 9.642], [1.449, 2.448, 0.442], [1.486, 9.616, 5.036], [8.864, 5.523, 1.852], [10.262, 6.222, 8.141], [1.38, 8.523, 8.738], [9.671, 0.839, 1.331], [3.755, 0.935, 4.503], [3.505, 9.657, 7.242], [5.393, 6.973, 3.129], [3.808, 8.53, 4.614], [9.01, 3.497, 0.284], [3.164, 1.489, 2.055], [0.906, 1.462, 3.709], [6.083, 3.724, 5.738], [9.304, 10.308, 3.635], [6.361, 3.963, 8.572], [1.941, 6.825, 4.722], [6.892, 6.966, 7.888], [3.906, 5.336, 1.662], [5.036, 6.386, 9.332], [5.195, 9.842, 2.407], [6.737, 9.352, 6.739], [0.599, 0.388, 9.277], [9.371, 10.389, 6.399], [1.792, 3.931, 2.753], [10.301, 7.873, 3.151]], "Ta": [[10.115, 1.961, 10.193], [5.775, 2.852, 10.227]]}}, "run_times": ["melt and quench on the learned potential PET-MAD-S 1.6 (with VASP's single points, to correct its pressure), 6 runs (100 to 102 atoms): 4,837 to 5,953 s each on 4 vCPUs (AMD EPYC).", "r²SCAN+rVV10 relaxation in VASP, 6 runs (100 to 102 atoms): 247 to 517 s each on 16 vCPUs (AMD EPYC).", "r²SCAN response to a field in VASP, 4 runs (100 atoms): 890 to 1,333 s each on 16 vCPUs (AMD EPYC, Intel Xeon).", "r²SCAN+rVV10 force constants in VASP, 4 runs (100 atoms): 441 to 698 s each on 16 vCPUs (AMD EPYC).", "r²SCAN+rVV10 elastic constants in VASP, 6 runs (100 to 102 atoms): 826 to 1,442 s each on 16 vCPUs (AMD EPYC).", "HSE06 levels in VASP, 4 runs (100 atoms): 123 to 255 s each on 16 vCPUs (AMD EPYC).", "r²SCAN optical spectrum in VASP, 4 runs (100 atoms): 456 to 961 s each on 16 vCPUs (AMD EPYC, Intel Xeon)."]}